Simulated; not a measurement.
{"material": "TiSi on BeTe(001)", "family": "semiconductors under one contact", "design": {"semiconductor": "BeTe", "face": "(001)", "contact": "TiSi"}, "name": "TiSi on BeTe(001)", "semiconductor": "BeTe", "semiconductor_face": "(001)", "contact": "TiSi", "contact_structure": "FeB type", "contact_space_group": "Pnma", "spin": "none, so any magnetic order is left out", "terminating_element": null, "segregated_element": null, "method": "Periodic cells of alternating semiconductor and contact, each with two interfaces and its own orientation of the contact, which takes the strain. The learned potential PET-MAD chose each cell's endings and arrangement. Our DFT code then relaxed all but the semiconductor's middle in r²SCAN (PAW, 480 eV). A barrier joins r²SCAN's Fermi level to the bulk's HSE06 band edges through the electrostatic potential in that middle, with spin–orbit coupling in the valence edge. It and the interface energy are means of the cell's two interfaces. The interface energy is against the bulk semiconductor and the strained contact, whose strain energy is the learned potential's, at the chemical potentials given, which are in the middle of any range that is left free, and against the pure element for any added atoms. That with no reservoir has each cell at the potentials that favour it least, of those that the two crystals allow. A relaxation has settled once its forces are under 0.12 eV/Å and the next step promises under 0.03 eV, or once they are under 0.35 eV/Å and two steps have gained under 0.03 eV.", "check_against_measurements": {"summary": "The calculated electron barriers were compared with 84 published values, for cleanly laid metals and a few silicides on 16 semiconductors, and their difference between two semiconductors under one contact was 0.42 eV off (root mean square), or 0.38 eV without two partly finished cases. Diamond, SiC, GaN and ZnO were then set aside, as their barriers had been 0.6 to 1.2 eV off in separate checks of changing the contact, and on the other eleven it was 0.30 eV off, against 0.58 eV for predicting none, with barriers that were 0.16 eV too low on average, and nearly 0.4 eV on ZnS, ZnTe and CdTe. The difference between two contacts on one III–V crystal was worse than predicting none, and so was that between two nitrides or other such compounds on Si or Ge. On Ge, counting a later comparison, six of the seven contacts that were calculated under 0.35 eV measure 0.49 to 0.60. The ordered alloys, InAs, GaSb, AlSb, AlP, BP, BAs, BeTe, CdSe, the polar faces of CdS, compound contacts on any of these but Si and Ge, hole barriers, interface energies and the effect of changing the face are unchecked.", "properties": {"electron barrier": {"bar": "missed, with an error in a change of 0.42 eV, against a bar of 0.40 and 1.50 for predicting no change, once two partly finished cases are counted", "least_change_taken_as_resolved": "0.45 eV"}}, "failed": {"a barrier's change between two contacts on one III–V crystal": "an error in a change of 0.22 eV, against a bar of 0.40 and 0.17 for predicting no change", "a barrier's change between two nitrides or other such compounds on Si or Ge": "an error in a change of 0.36 eV, against a bar of 0.40 and 0.26 for predicting no change"}}, "notes": ["with one cell, the barrier is that of the arrangement found, and another search could give a different one", "every interface is clean and at 0 K; the search lets the outer 3 to 4 Å of each crystal mix, which for a reactive metal can take up most or all of the contact, as that may be only 11 Å thick", "the search is short and can miss the lowest arrangement, and the barriers have no image lowering or band bending", "the k-mesh is shifted to leave out the zone's centre, so states at a band's very edge aren't sampled; a negative barrier means that the Fermi level lies in the band, and its size is rough", "VASP supplied the band edges' small steps from the k-mesh to the true extrema, and the spin–orbit shift"], "caution": "Some of these results are doubtful; see the notes after them.", "electron_barrier_eV": 1.53, "hole_barrier_eV": 0.88, "hse06_band_gap_eV": 2.41, "interface_energy_J_per_m2": 0.95, "interface_energy_with_no_reservoir_J_per_m2": 1.79, "values_are": "means over the cells", "cells_without_a_result": 0, "barrier_standard_error_eV": 0.55, "barrier_standard_error_is": "from the difference between a cell's two interfaces", "chemical_potentials_against_the_elements_eV": {"Be": -0.47, "Te": -0.47, "Ti": -0.8, "Si": -0.8}, "cells": [{"contact_face": "(011)", "contact_strains_percent": [2.5, -2.7], "area_angstrom2": 80.1, "formula": "Be39Si32Te45Ti39", "electron_barrier_eV": 1.53, "hole_barrier_eV": 0.88, "interface_energy_J_per_m2": 0.95, "rough_electron_barriers_at_the_semiconductors_upper_and_lower_faces_from_the_field_in_its_middle_eV": [0.97, 2.08], "k_mesh": [4, 4, 1], "largest_force_eV_per_angstrom": 0.082, "relaxation_settled": true, "thickest_mixed_layer_angstrom": 0.0, "contact_atoms": 71, "contact_atoms_over_3.6_angstrom_from_the_semiconductors": 53, "structure_from_the_learned_potential": {"lattice_angstrom": [[4.002, 8.005, 0.0], [-8.005, 4.002, 0.0], [0.425, 2.662, 38.4]], "species": ["Ti", "Ti", "Ti", "Ti", "Si", "Si", "Si", "Si", "Si", "Si", "Si", "Si", "Ti", "Ti", "Ti", "Ti", "Ti", "Ti", "Ti", "Te", "Te", "Te", "Te", "Te", "Be", "Be", "Be", "Be", "Te", "Te", "Te", "Te", "Te", "Be", "Be", "Be", "Be", "Be", "Te", "Te", "Te", "Te", "Te", "Be", "Be", "Be", "Be", "Be", "Te", "Te", "Te", "Te", "Te", "Be", "Be", "Be", "Be", "Be", "Te", "Te", "Te", "Te", "Te", "Be", "Be", "Be", "Be", "Be", "Te", "Te", "Te", "Te", "Te", "Be", "Be", "Be", "Be", "Be", "Te", "Te", "Te", "Te", "Te", "Be", "Be", "Be", "Be", "Be", "Te", "Te", "Te", "Te", "Te", "Be", "Be", "Be", "Be", "Be", "Te", "Te", "Te", "Te", "Te", "Ti", "Ti", "Ti", "Ti", "Ti", "Ti", "Ti", "Ti", "Si", "Si", "Si", "Si", "Si", "Si", "Si", "Si", "Ti", "Ti", "Ti", "Ti", "Ti", "Ti", "Ti", "Ti", "Si", "Si", "Si", "Si", "Si", "Si", "Si", "Si", "Ti", "Ti", "Ti", "Ti", "Ti", "Ti", "Ti", "Ti", "Si", "Si", "Si", "Si", "Si", "Si", "Si", "Si", "Ti", "Ti", "Ti", "Ti"], "cartesian_positions_angstrom": [[1.584, 7.961, -15.813], [-1.776, 7.84, -15.809], [0.24, 1.818, -15.785], [-4.452, 5.912, -15.758], [-4.079, 11.218, -15.101], [1.736, 3.802, -15.025], [-0.22, 9.722, -14.997], [-2.043, 5.273, -14.935], [-0.055, 6.6, -14.412], [-6.1, 4.412, -14.33], [-3.958, 8.006, -14.299], [-1.938, 2.061, -14.29], [2.248, 5.83, -13.665], [-2.487, 9.946, -13.656], [-3.775, 3.811, -13.577], [-0.346, 3.986, -13.532], [-0.338, 0.554, -13.082], [-5.681, 6.464, -13.022], [-2.12, 6.901, -12.928], [-0.488, 9.592, -11.8], [-4.188, 10.389, -11.349], [-0.042, 5.842, -11.338], [0.167, 2.359, -11.242], [-3.858, 5.468, -11.23], [-2.037, 10.027, -9.985], [-5.906, 6.031, -9.838], [1.921, 6.057, -9.732], [-1.918, 5.92, -9.681], [-2.022, 8.04, -8.525], [1.946, 8.098, -8.556], [-6.005, 3.985, -8.519], [-5.947, 8.01, -8.452], [-1.969, 3.902, -8.471], [3.913, 7.991, -7.13], [0.04, 8.007, -7.093], [-3.947, 4.004, -7.087], [-0.032, 4.0, -7.055], [-3.97, 8.02, -7.03], [-0.006, 10.007, -5.66], [-4.003, 6.002, -5.657], [-3.998, 10.022, -5.656], [0.005, 1.979, -5.665], [0.002, 6.009, -5.656], [2.001, 6.004, -4.245], [-2.001, 2.001, -4.245], [-2.001, 6.004, -4.245], [-2.001, 10.006, -4.245], [-6.004, 6.004, -4.245], [2.001, 8.005, -2.83], [-2.001, 4.002, -2.83], [-2.001, 8.005, -2.83], [-6.004, 4.002, -2.83], [-6.004, 8.005, -2.83], [-4.002, 8.005, -1.415], [0.0, 0.0, -1.415], [0.0, 4.002, -1.415], [0.0, 8.005, -1.415], [-4.002, 4.002, -1.415], [-4.002, 10.006, 0.0], [0.0, 2.001, 0.0], [0.0, 6.004, 0.0], [0.0, 10.006, 0.0], [-4.002, 6.004, 0.0], [-2.001, 6.004, 1.415], [-2.001, 10.006, 1.415], [-6.004, 6.004, 1.415], [2.001, 6.004, 1.415], [-2.001, 2.001, 1.415], [-2.001, 8.005, 2.83], [-6.004, 4.002, 2.83], [-6.004, 8.005, 2.83], [2.001, 8.005, 2.83], [-2.001, 4.002, 2.83], [0.0, 4.002, 4.245], [0.0, 8.005, 4.245], [-4.002, 4.002, 4.245], [-4.002, 8.005, 4.245], [4.002, 8.005, 4.245], [0.001, 6.01, 5.661], [-0.001, 10.001, 5.667], [-4.002, 6.004, 5.672], [-4.004, 10.009, 5.673], [-0.002, 1.992, 5.675], [-1.993, 6.012, 7.059], [-2.0, 10.015, 7.069], [1.991, 6.043, 7.064], [-6.003, 6.0, 7.071], [-2.009, 1.954, 7.072], [-2.025, 3.972, 8.444], [1.994, 4.039, 8.456], [-1.946, 8.015, 8.492], [-6.03, 4.0, 8.522], [2.004, 7.99, 8.588], [-3.987, 8.084, 9.781], [-0.022, 3.95, 9.775], [-4.002, 3.986, 9.852], [-8.001, 4.011, 9.999], [0.002, 8.018, 10.014], [-4.084, 6.095, 11.121], [-0.224, 5.847, 11.319], [-3.702, 9.959, 11.387], [-0.038, 2.11, 11.452], [-3.952, 2.047, 11.436], [0.365, 7.791, 13.174], [-5.782, 5.641, 13.209], [-2.33, 5.809, 13.196], [3.588, 7.883, 13.209], [-1.701, 10.402, 13.678], [-2.256, 2.416, 13.704], [-4.352, 8.491, 13.788], [0.368, 4.366, 13.786], [-4.073, 4.245, 14.424], [-1.949, 7.922, 14.411], [1.901, 6.297, 14.456], [0.046, 1.874, 14.637], [-1.774, 4.464, 15.189], [-0.003, 9.146, 15.192], [-5.98, 7.099, 15.2], [-3.808, 10.517, 15.201], [-3.578, 6.389, 15.893], [-0.295, 6.514, 15.909], [2.389, 8.386, 15.964], [-6.258, 4.482, 15.961], [-2.223, 9.175, 16.691], [-0.2, 3.198, 16.771], [-3.519, 3.112, 16.721], [2.476, 5.103, 16.7], [-5.825, 6.501, 17.5], [0.156, 8.513, 17.496], [-2.022, 5.088, 17.488], [-4.024, 11.065, 17.504], [-1.871, 1.769, 18.13], [-3.859, 7.763, 18.108], [-5.686, 3.223, 18.123], [0.308, 5.277, 18.124], [-1.488, 7.126, 18.935], [0.516, 1.108, 18.917], [-4.177, 5.188, 18.919], [1.823, 7.197, 18.938], [-0.124, 9.879, 19.649], [1.878, 3.881, 19.618], [-1.442, 3.812, 19.638], [-3.428, 9.796, 19.639], [-3.747, 7.229, 20.44], [-1.746, 1.222, 20.445], [0.071, 5.752, 20.451], [-5.925, 3.758, 20.429], [0.235, 2.49, 21.029], [-1.778, 8.476, 21.093], [-3.596, 3.951, 21.077], [2.414, 5.905, 21.067], [0.598, 7.814, 21.86], [-5.385, 5.81, 21.848], [-2.091, 5.912, 21.886], [3.909, 7.864, 21.846]]}, "structure_relaxed_in_r2scan": {"lattice_angstrom": [[4.002, 8.005, 0.0], [-8.005, 4.002, 0.0], [0.467, 2.676, 38.418]], "species": ["Ti", "Ti", "Ti", "Ti", "Si", "Si", "Si", "Si", "Si", "Si", "Si", "Si", "Ti", "Ti", "Ti", "Ti", "Ti", "Ti", "Ti", "Te", "Te", "Te", "Te", "Te", "Be", "Be", "Be", "Be", "Te", "Te", "Te", "Te", "Te", "Be", "Be", "Be", "Be", "Be", "Te", "Te", "Te", "Te", "Te", "Be", "Be", "Be", "Be", "Be", "Te", "Te", "Te", "Te", "Te", "Be", "Be", "Be", "Be", "Be", "Te", "Te", "Te", "Te", "Te", "Be", "Be", "Be", "Be", "Be", "Te", "Te", "Te", "Te", "Te", "Be", "Be", "Be", "Be", "Be", "Te", "Te", "Te", "Te", "Te", "Be", "Be", "Be", "Be", "Be", "Te", "Te", "Te", "Te", "Te", "Be", "Be", "Be", "Be", "Be", "Te", "Te", "Te", "Te", "Te", "Ti", "Ti", "Ti", "Ti", "Ti", "Ti", "Ti", "Ti", "Si", "Si", "Si", "Si", "Si", "Si", "Si", "Si", "Ti", "Ti", "Ti", "Ti", "Ti", "Ti", "Ti", "Ti", "Si", "Si", "Si", "Si", "Si", "Si", "Si", "Si", "Ti", "Ti", "Ti", "Ti", "Ti", "Ti", "Ti", "Ti", "Si", "Si", "Si", "Si", "Si", "Si", "Si", "Si", "Ti", "Ti", "Ti", "Ti"], "cartesian_positions_angstrom": [[1.572, 7.942, -15.827], [-1.808, 7.841, -15.838], [0.228, 1.829, -15.786], [-4.468, 5.901, -15.785], [-4.096, 11.221, -15.097], [1.724, 3.794, -15.017], [-0.247, 9.706, -15.001], [-2.088, 5.27, -14.959], [-0.098, 6.585, -14.436], [-6.112, 4.403, -14.385], [-3.975, 7.992, -14.297], [-1.972, 2.039, -14.333], [2.211, 5.865, -13.644], [-2.482, 9.946, -13.65], [-3.815, 3.778, -13.567], [-0.376, 3.955, -13.559], [-0.325, 0.583, -13.091], [-5.669, 6.419, -13.027], [-2.118, 6.897, -12.94], [-0.531, 9.602, -11.741], [-4.206, 10.407, -11.348], [0.021, 5.876, -11.382], [0.195, 2.378, -11.23], [-3.836, 5.472, -11.232], [-2.044, 10.035, -9.942], [-5.883, 6.018, -9.824], [1.936, 6.052, -9.723], [-1.882, 5.922, -9.695], [-2.019, 8.03, -8.511], [1.949, 8.093, -8.534], [-6.009, 3.992, -8.494], [-5.934, 8.007, -8.442], [-1.96, 3.914, -8.461], [3.916, 7.994, -7.113], [0.041, 8.008, -7.082], [-3.942, 4.01, -7.08], [-0.022, 4.003, -7.049], [-3.967, 8.011, -7.025], [-0.003, 10.01, -5.655], [-4.002, 6.0, -5.645], [-3.994, 10.019, -5.649], [0.004, 1.986, -5.656], [0.002, 6.011, -5.647], [2.001, 6.004, -4.245], [-2.001, 2.001, -4.245], [-2.001, 6.004, -4.245], [-2.001, 10.006, -4.245], [-6.004, 6.004, -4.245], [2.001, 8.005, -2.83], [-2.001, 4.002, -2.83], [-2.001, 8.005, -2.83], [-6.004, 4.002, -2.83], [-6.004, 8.005, -2.83], [-4.002, 8.005, -1.415], [0.0, 0.0, -1.415], [0.0, 4.002, -1.415], [0.0, 8.005, -1.415], [-4.002, 4.002, -1.415], [-4.002, 10.006, 0.0], [0.0, 2.001, 0.0], [0.0, 6.004, 0.0], [0.0, 10.006, 0.0], [-4.002, 6.004, 0.0], [-2.001, 6.004, 1.415], [-2.001, 10.006, 1.415], [-6.004, 6.004, 1.415], [2.001, 6.004, 1.415], [-2.001, 2.001, 1.415], [-2.001, 8.005, 2.83], [-6.004, 4.002, 2.83], [-6.004, 8.005, 2.83], [2.001, 8.005, 2.83], [-2.001, 4.002, 2.83], [0.0, 4.002, 4.245], [0.0, 8.005, 4.245], [-4.002, 4.002, 4.245], [-4.002, 8.005, 4.245], [4.002, 8.005, 4.245], [0.001, 6.013, 5.658], [-0.003, 10.004, 5.665], [-4.005, 6.006, 5.667], [-4.008, 10.011, 5.67], [-0.006, 1.993, 5.672], [-1.996, 6.01, 7.057], [-2.006, 10.018, 7.069], [1.99, 6.043, 7.071], [-6.006, 6.006, 7.072], [-2.012, 1.963, 7.078], [-2.03, 3.98, 8.445], [1.989, 4.042, 8.455], [-1.957, 8.017, 8.481], [-6.039, 4.008, 8.516], [1.999, 7.998, 8.586], [-3.989, 8.07, 9.786], [-0.027, 3.954, 9.786], [-4.013, 3.989, 9.854], [-8.002, 4.025, 10.007], [-0.013, 8.023, 10.005], [-4.099, 6.089, 11.127], [-0.23, 5.855, 11.313], [-3.75, 9.954, 11.368], [-0.069, 2.139, 11.47], [-3.955, 2.047, 11.426], [0.362, 7.778, 13.17], [-5.82, 5.563, 13.193], [-2.349, 5.83, 13.184], [3.589, 7.892, 13.211], [-1.73, 10.405, 13.655], [-2.258, 2.362, 13.695], [-4.342, 8.498, 13.782], [0.354, 4.338, 13.753], [-4.062, 4.242, 14.432], [-1.945, 7.922, 14.439], [1.904, 6.288, 14.48], [0.05, 1.859, 14.652], [-1.762, 4.461, 15.167], [0.004, 9.144, 15.194], [-5.965, 7.072, 15.174], [-3.807, 10.539, 15.207], [-3.575, 6.383, 15.898], [-0.299, 6.511, 15.912], [2.384, 8.4, 15.982], [-6.248, 4.47, 15.966], [-2.225, 9.18, 16.692], [-0.192, 3.194, 16.761], [-3.509, 3.112, 16.718], [2.482, 5.086, 16.686], [-5.819, 6.507, 17.49], [0.156, 8.525, 17.496], [-2.01, 5.074, 17.48], [-4.022, 11.051, 17.505], [-1.864, 1.768, 18.138], [-3.847, 7.756, 18.109], [-5.675, 3.23, 18.126], [0.322, 5.278, 18.119], [-1.485, 7.125, 18.926], [0.519, 1.108, 18.91], [-4.163, 5.182, 18.917], [1.823, 7.201, 18.939], [-0.105, 9.883, 19.659], [1.902, 3.885, 19.628], [-1.422, 3.817, 19.642], [-3.419, 9.802, 19.642], [-3.736, 7.231, 20.439], [-1.732, 1.224, 20.454], [0.084, 5.747, 20.448], [-5.914, 3.75, 20.428], [0.26, 2.479, 21.042], [-1.765, 8.473, 21.096], [-3.577, 3.955, 21.083], [2.427, 5.929, 21.082], [0.606, 7.805, 21.87], [-5.362, 5.801, 21.842], [-2.069, 5.914, 21.874], [3.93, 7.871, 21.873]]}}], "notes_on_the_results": {"notes": ["in cell 1 the two interfaces together are rich in the semiconductor's anions, as the search could choose among a face's endings and add atoms; a real contact with fewer to draw on could have another barrier", "the search could add or remove atoms at the chemical potentials given, as if from a reservoir, and the interface energy includes what that gained; had the two crystals been their only source, with pure elements left over, the same cells would give 1.79 J/m², or less if those elements reacted in turn"]}, "run_times": ["structure search with the learned potential PET-MAD, 2 runs (155 to 201 atoms): 525 to 715 s each on 16 vCPUs (AMD EPYC, Intel Xeon).", "r²SCAN relaxation in our DFT code (155 atoms): 163 s on 16 vCPUs (AMD EPYC).", "r²SCAN single point in our DFT code (155 atoms): 1,135 s on 16 vCPUs (AMD EPYC)."]}